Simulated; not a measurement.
{"formula": "EuAcS2", "space_group": "P4/mmm", "property": "Mössbauer parameters", "of": {"nucleus": "151Eu"}, "method": {"name": "r²SCAN+rVV10", "program": "dft", "known_error": "In our tests its isomer shifts missed 26 measured ones by 1.3 mm/s on average, of a range of 14."}, "notes": ["The parameters are for atoms at rest. Velocities are for the γ ray of 21.54 keV. The coupling is eQVzz, for the ground level's tabulated quadrupole moment Q of +903 mb (Stone, IAEA, INDC(NDS)-0833, 2021).", "The isomer shift is against EuF₃, from the density at the nucleus by a straight line that is fitted to the measured shifts of 26 sites. It spreads the shifts of Eu(II) about half as widely again as they are measured. For Eu(III) it has held only in oxides and a fluoride. Beside Cl and Br, r²SCAN left that ion partly divalent, and its shift 4 mm/s too low. We haven't compared this nucleus's calculated couplings with measured ones.", "Spin–orbit coupling is left out, which can move the gradients at and beside Eu. In our tests it moved some heavy elements' by next to nothing, and Bi's in Bi₂Se₃ by over half.", "The gradients are those of the magnetic state, whose order, uneven filling of the orbitals or slight distortion can give a site a gradient or an asymmetry that the structure's symmetry forbids.", "In a metal, Eu that is really trivalent or of intermediate valence can come out too nearly divalent, with a shift that is several mm/s too low.", "The remaining notes are on the crystal's structure and ground state.", "r²SCAN puts Eu's filled 4f levels too high, which narrows the gap of a compound of divalent Eu or closes it, and its volume can be 5% too small."], "caution": "The crystal's structure or ground state is in some doubt; see the notes after the results.", "structure": {"cell": {"a": 4.229, "c": 5.974}, "sites": [["Eu", "1a", 0, 0, 0], ["Ac", "1d", 0.5, 0.5, 0.5], ["S", "1b", 0, 0, 0.5], ["S", "1c", 0.5, 0.5, 0]], "relaxed_in": "r²SCAN+rVV10", "starting_structure": "a guess, made by putting other elements into another crystal's structure, and relaxing or resizing it with learned potentials"}, "values": {"sites": {"Eu": {"isomer_shift_mm_per_s": -11.7, "quadrupole_coupling_mm_per_s": 1.61, "Vzz_1e21_V_per_m2": 1.28, "asymmetry": 0.06, "Vzz_axis": "along c (towards a neighbouring S)"}}}, "ground_state": {"method": "r²SCAN+rVV10", "program": "dft", "energy_above_hull_meV_per_atom": 12, "magnetic_order": "antiferromagnetic"}, "notes_on_the_results": {"notes": ["No hyperfine field is given, since in our tests at Eu and Gd its contact part was 3 to 8 times the whole measured field.", "The remaining notes are on the crystal's structure and ground state.", "r²SCAN+rVV10 can choose the wrong magnetic order in a metal."]}, "run_times": {"this_property": ["r²SCAN+rVV10 single point with electric field gradients, 2 runs (8 atoms, spin-polarised): 41 s (880 k-points) and 64 s (1,820 k-points) on 16 vCPUs (Intel Xeon)."]}}